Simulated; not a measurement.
{"formula": "Mn3Ge5", "space_group": "P-4n2", "property": "surface energy and work function", "of": {"face": "(1 0 3)", "terminations": ["Ge, with Ge at 0.10 Å and Ge at 0.26 Å beneath it as cut", "Ge, with Ge at 0.36 Å and Ge at 0.78 Å beneath it as cut"]}, "method": {"name": "r²SCAN on a slab", "program": "dft", "known_error": "In our r²SCAN tests on four faces of Fe and Ni, work functions were 0.25 to 1.0 eV too low, and Fe's mean surface energy matched measurement; other magnets' are untested."}, "notes": ["The slab was started in the crystal's magnetic order, and no other was tried at the face.", "The surface stress is rough: in our test on one face of a metal, it went from 0.8 to 1.9 N/m with the mesh and the thickness.", "The moments are sizes, for each element's outermost atoms, however deep those lie. Each is within a sphere whose radius is about 0.4 of its atom's shortest bond, so a change in that bond at the face changes the value by that alone.", "The cut breaks 21.3 Mn–Ge (2.44 to 2.98 Å) and 6.1 Ge–Ge (2.76 to 2.82 Å) bonds per nm², for the two new faces together.", "The slab's two sides differ, so its energy and stress are their means, and any pair of numbers is in the order of the terminations.", "The slab is bare and stoichiometric. A learned potential (PET-OMat) chose its cut and starting positions, from which r²SCAN relaxed it, with its middle held. A reconstruction may have been missed, and no other thickness was tried.", "The remaining notes are on the crystal's structure and ground state.", "r²SCAN can give a metal moments that are too large, or that the real one lacks, and can choose the wrong order."], "values": {"mean_surface_energy_J_per_m2": 0.88, "work_function_eV": [4.72, 4.54], "mean_tensile_surface_stress_averaged_over_directions_N_per_m": 0.4, "outer_atoms_move_out_from_slab_middle_A": [{"Ge": 0.16}, {"Ge": -0.22}], "moment_within_spheres_of_topmost_atoms_μB": [{"Mn": {"least": 2.96, "greatest": 3.67}}, {"Mn": 3.34}], "their_moment_within_spheres_in_the_crystal_μB": [{"Mn": 2.74}, {"Mn": {"least": 2.45, "greatest": 2.86}}]}, "structure": {"cell": {"a": 5.827, "c": 14.184}, "sites": [["Mn", "2a", 0, 0, 0], ["Mn", "2c", 0, 0.5, 0.25], ["Mn", "4e", 0, 0, 0.3316], ["Mn", "4h", 0, 0.5, 0.5858], ["Ge", "4f", 0.3252, 0.1748, 0.25], ["Ge", "8i", 0.1625, 0.2683, 0.4503], ["Ge", "8i", 0.163, 0.8028, 0.1499]], "relaxed_in": "r²SCAN", "starting_structure": "a calculated one from the Materials Project", "slab": {"atoms": 96, "thickness_A": 11.0, "surface_cell": {"a": 5.83, "b": 22.51, "gamma": 90.0}}}, "ground_state": {"method": "r²SCAN", "program": "dft", "energy_above_hull_meV_per_atom": 151, "magnetic_order": "ferrimagnetic"}, "notes_on_the_results": {"notes": ["Another cut of this face gives 0.88 J/m², as the mean of its two sides."]}, "run_times": {"this_property": ["The learned potential PET-OMat, first guess at the structure, which DFT may not use (32 atoms): 9 s on 4 vCPUs (Intel Xeon).", "The learned potential PET-OMat, screening and relaxations of candidate slabs, 3 runs (at most 96 atoms): from 74 s (1 face) to 2.8 min (8 faces) on 16 vCPUs (AMD EPYC), summing to 5.2 min.", "r²SCAN relaxation in a fixed cell, 5 runs (spin-polarised, cell with vacuum): from 3.0 min (32 atoms, 49 k-points, 7 steps) to 17 min (96 atoms, 14 k-points, 6 steps) on 16 vCPUs, summing to 42 min.", "r²SCAN single point, 10 runs (spin-polarised): from 1.9 min (64 atoms, 245 k-points) to 16 min (96 atoms, 30 k-points, cell with vacuum) on 16 vCPUs, summing to 49 min.", "r²SCAN relaxation in a fixed cell (64 atoms, 25 k-points, spin-polarised, cell with vacuum, 9 steps): 5.0 min on 16 vCPUs (AMD EPYC).", "Together these used 27 vCPU-hours.", "These runs were for 6 cuts of its faces together."]}}